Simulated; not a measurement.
{"material": "Al(111) on B-ended TiB₂(0001) (aluminium diboride structure)", "family": "metal films on borides", "design": {"metal": "Al(111)", "substrate": "TiB2(0001):B"}, "interface": "Al(111) on B-ended TiB₂(0001) (aluminium diboride structure)", "metal_structure": "fcc", "model": "A clean film on a clean face, at 0 K. It is strained to a common cell with at least six of its atoms to a layer, and never to a smaller one or a multiple of that, even where the two lattices match, so it usually meets the face at many different sites. The work of adhesion is the work to part them, or twice the metal's surface energy if that is less. The contact angle follows from it by the Young–Dupré equation.", "method": "r²SCAN+rVV10 with PAW at 450 eV, in the DFT code. The learned potential PET-MAD searched for the face's reconstruction and the film's placing, and DFT relaxed the lowest that it found, with the ceramic's lower half held and the film's outer layers rigid. There is no dipole correction. Each material's crystal and surface energy, and an insulator's band edges, were calculated once beforehand, and aren't among this design's timed runs.", "check_against_measurements": {"summary": "The work of adhesion was compared with published wetting, mostly read at second hand (Samsonov 1973, Passerone 2006 and 2007, and others). Nearly all is of liquid drops, whose works were divided by 0.78, the median ratio of the liquids' measured tensions to the calculated surface energies. On 18 pairs, changes were 1.21 J/m² off, against 1.36 for predicting none. All 18 were calculated to wet fully, though 13 were measured at over 90°, perhaps on oxidised faces. Each value is then twice the metal's surface energy, whatever the substrate. With one disputed pair, Cu on TiB₂, the method is no better than predicting no change. The height is unchecked. Those pairs are all on TiB₂, ZrB₂ and HfB₂, so the other borides are unchecked, as are films of Sb, Bi and compounds.", "properties": {"work of adhesion": {"bar": "missed, with an error in a change of 1.21 J/m² where at most 0.45 was allowed, and 55% of signs right where 80% were needed", "least_change_taken_as_resolved": "1.3 J/m²"}}}, "known_limit": "The work to part is the strained film's, while the metal's surface energy is the unstrained one. The contact angle, the cap on the work of adhesion and any interface energy therefore mix the two, and may be biased where the strain changes the film's area by over 5%, as it does in this cell. The size of that bias wasn't calculated.", "work_of_adhesion_J_per_m2": 2.06, "work_to_part_J_per_m2": 3.39, "work_to_part_before_sides_relax_J_per_m2": 3.6, "work_to_part_by_PET_MAD_J_per_m2": 2.44, "given_back_as_sides_relax_J_per_m2": {"film": 0.06, "ceramic": 0.15}, "contact_angle_degrees": 0, "metal_surface_energy_J_per_m2": 1.03, "ceramic_surface_energy_mean_of_both_faces_J_per_m2": 4.68, "first_layer_above_highest_ceramic_atom_angstrom": 2.03, "first_layer_to_nearest_ceramic_atom": {"Al–Ti": {"least_angstrom": 3.16, "mean_angstrom": 3.85, "film_atoms": 9, "film_atoms_near_the_least": 1, "near_means_within_angstrom": 0.35}, "Al–B": {"least_angstrom": 2.19, "mean_angstrom": 2.3, "film_atoms": 9, "film_atoms_near_the_least": 9, "near_means_within_angstrom": 0.35}}, "in_the_top_angstrom_of_a_cell_of_the_bare_face": "2 B", "area_angstrom2": 55.4, "film_principal_strains": [-0.055, -0.055], "angle_as_laid_between_film_shortest_in_plane_bond_and_face_shortest_repeat_degrees": 19.1, "k_mesh": [4, 4, 1], "structure_relaxed_by_PET_MAD": {"cell_angstrom": [[-7.556, 2.618, 0.0], [1.511, -7.853, 0.0], [0.0, 0.0, 28.14]], "elements": ["Ti", "Ti", "Ti", "Ti", "Ti", "Ti", "Ti", "B", "B", "B", "B", "B", "B", "B", "B", "B", "B", "B", "B", "B", "B", "Ti", "Ti", "Ti", "Ti", "Ti", "Ti", "Ti", "B", "B", "B", "B", "B", "B", "B", "B", "B", "B", "B", "B", "B", "B", "Ti", "Ti", "Ti", "Ti", "Ti", "Ti", "Ti", "B", "B", "B", "B", "B", "B", "B", "B", "B", "B", "B", "B", "B", "B", "Al", "Al", "Al", "Al", "Al", "Al", "Al", "Al", "Al", "Al", "Al", "Al", "Al", "Al", "Al", "Al", "Al", "Al", "Al", "Al", "Al", "Al", "Al", "Al", "Al", "Al", "Al", "Al", "Al", "Al", "Al", "Al", "Al", "Al", "Al", "Al"], "positions_angstrom": [[-3.022, -5.235, 5.5], [-4.534, -2.617, 5.5], [-6.045, 0.0, 5.5], [0.0, -5.235, 5.5], [-1.511, -2.617, 5.5], [-3.022, 0.0, 5.5], [-6.045, -5.235, 5.5], [-3.022, -3.49, 7.03], [-4.534, -0.872, 7.03], [-6.045, 1.745, 7.03], [0.0, -3.49, 7.03], [-1.511, -0.872, 7.03], [-1.511, -6.108, 7.03], [-6.045, -3.49, 7.03], [-1.511, -4.363, 7.03], [-3.022, -1.745, 7.03], [-4.534, 0.873, 7.03], [-6.045, -1.745, 7.03], [0.0, -1.745, 7.03], [0.0, -6.98, 7.03], [-4.534, -4.363, 7.03], [-3.022, -5.235, 8.648], [-4.534, -2.618, 8.648], [-6.045, -0.0, 8.648], [-0.0, -5.235, 8.648], [-1.511, -2.618, 8.648], [-3.022, -0.0, 8.648], [0.0, 0.0, 8.648], [-3.022, -3.491, 10.258], [-4.533, -0.874, 10.263], [-6.045, 1.744, 10.248], [0.0, -3.492, 10.257], [-1.511, -0.874, 10.264], [-1.509, -6.109, 10.256], [-6.045, -3.49, 10.254], [-1.51, -4.364, 10.258], [-3.022, -1.746, 10.247], [-4.533, 0.873, 10.258], [-6.046, -1.745, 10.256], [0.001, -1.746, 10.257], [0.001, -6.98, 10.256], [-4.534, -4.364, 10.263], [-3.022, -5.238, 11.872], [-4.534, -2.618, 11.872], [-6.043, 0.002, 11.872], [0.004, -5.238, 11.886], [-1.514, -2.619, 11.873], [-3.018, -0.002, 11.874], [0.001, 0.0, 11.871], [-3.034, -3.473, 13.477], [-4.511, -0.876, 13.527], [-6.039, 1.744, 13.381], [0.016, -3.475, 13.483], [-1.514, -0.894, 13.54], [-1.533, -6.116, 13.48], [-6.037, -3.508, 13.472], [-1.529, -4.341, 13.502], [-3.02, -1.749, 13.381], [-4.543, 0.878, 13.476], [-6.026, -1.754, 13.491], [0.026, -1.739, 13.475], [-0.005, -7.001, 13.491], [-4.533, -4.38, 13.529], [-4.692, -6.03, 15.571], [-5.682, -0.805, 15.526], [-9.759, -4.242, 15.613], [-5.207, -3.461, 15.606], [-10.747, 0.949, 15.556], [-7.244, -5.164, 15.637], [-10.221, -1.644, 15.577], [-8.202, 0.102, 15.48], [-7.67, -2.574, 15.099], [-6.21, -6.358, 17.95], [-7.226, -1.121, 17.788], [-3.692, -7.212, 17.951], [-6.719, -3.715, 17.94], [-4.707, -1.966, 17.928], [-8.728, -5.465, 17.953], [-4.197, -4.589, 17.956], [-9.734, -0.231, 17.916], [-9.22, -2.841, 17.928], [-9.232, 1.223, 20.336], [-8.729, -1.395, 20.336], [-6.714, 0.35, 20.336], [-8.225, -4.012, 20.336], [-6.21, -2.268, 20.336], [-4.195, -0.522, 20.336], [-5.706, -4.885, 20.336], [-3.691, -3.14, 20.336], [-3.187, -5.758, 20.336], [-4.699, -6.048, 22.64], [-5.706, -0.813, 22.64], [-9.736, -4.303, 22.64], [-5.202, -3.431, 22.64], [-10.744, 0.932, 22.64], [-7.217, -5.176, 22.64], [-10.24, -1.686, 22.64], [-8.225, 0.059, 22.64], [-7.721, -2.558, 22.64]]}, "structure_relaxed_by_DFT": {"cell_angstrom": [[-7.556, 2.618, 0.0], [1.511, -7.853, 0.0], [0.0, 0.0, 28.14]], "elements": ["Ti", "Ti", "Ti", "Ti", "Ti", "Ti", "Ti", "B", "B", "B", "B", "B", "B", "B", "B", "B", "B", "B", "B", "B", "B", "Ti", "Ti", "Ti", "Ti", "Ti", "Ti", "Ti", "B", "B", "B", "B", "B", "B", "B", "B", "B", "B", "B", "B", "B", "B", "Ti", "Ti", "Ti", "Ti", "Ti", "Ti", "Ti", "B", "B", "B", "B", "B", "B", "B", "B", "B", "B", "B", "B", "B", "B", "Al", "Al", "Al", "Al", "Al", "Al", "Al", "Al", "Al", "Al", "Al", "Al", "Al", "Al", "Al", "Al", "Al", "Al", "Al", "Al", "Al", "Al", "Al", "Al", "Al", "Al", "Al", "Al", "Al", "Al", "Al", "Al", "Al", "Al", "Al", "Al"], "positions_angstrom": [[-3.022, -5.235, 5.5], [-4.534, -2.617, 5.5], [-6.045, 0.0, 5.5], [0.0, -5.235, 5.5], [-1.511, -2.617, 5.5], [-3.022, 0.0, 5.5], [-6.045, -5.235, 5.5], [-3.022, -3.49, 7.03], [-4.534, -0.872, 7.03], [-6.045, 1.745, 7.03], [0.0, -3.49, 7.03], [-1.511, -0.872, 7.03], [-1.511, -6.108, 7.03], [-6.045, -3.49, 7.03], [-1.511, -4.363, 7.03], [-3.022, -1.745, 7.03], [-4.534, 0.873, 7.03], [-6.045, -1.745, 7.03], [0.0, -1.745, 7.03], [0.0, -6.98, 7.03], [-4.534, -4.363, 7.03], [-3.022, -5.235, 8.648], [-4.534, -2.618, 8.648], [-6.045, 0.0, 8.648], [0.0, -5.235, 8.648], [-1.511, -2.618, 8.648], [-3.022, 0.0, 8.648], [0.0, 0.0, 8.648], [-3.024, -3.488, 10.257], [-4.536, -0.872, 10.259], [-6.048, 1.746, 10.251], [-0.004, -3.489, 10.254], [-1.515, -0.871, 10.258], [-1.513, -6.108, 10.254], [-6.048, -3.487, 10.254], [-1.514, -4.362, 10.255], [-3.026, -1.744, 10.251], [-4.536, 0.875, 10.256], [-6.049, -1.743, 10.255], [-0.002, -1.744, 10.256], [-0.001, -6.977, 10.255], [-4.537, -4.361, 10.259], [-3.029, -5.234, 11.86], [-4.54, -2.612, 11.868], [-6.05, 0.005, 11.863], [-0.003, -5.233, 11.871], [-1.521, -2.616, 11.865], [-3.025, 0.003, 11.866], [-0.004, 0.003, 11.862], [-3.038, -3.474, 13.481], [-4.527, -0.869, 13.506], [-6.05, 1.75, 13.375], [-0.0, -3.469, 13.458], [-1.523, -0.879, 13.5], [-1.538, -6.106, 13.461], [-6.045, -3.5, 13.46], [-1.534, -4.341, 13.472], [-3.03, -1.74, 13.376], [-4.55, 0.884, 13.471], [-6.038, -1.739, 13.477], [0.008, -1.734, 13.475], [-0.013, -6.992, 13.468], [-4.543, -4.371, 13.496], [-4.617, -6.065, 15.569], [-5.61, -0.867, 15.613], [-9.68, -4.288, 15.612], [-5.135, -3.49, 15.623], [-10.663, 0.914, 15.568], [-7.172, -5.188, 15.637], [-10.132, -1.675, 15.614], [-8.106, 0.049, 15.573], [-7.617, -2.591, 15.033], [-6.159, -6.375, 18.01], [-7.174, -1.141, 17.921], [-3.629, -7.224, 18.013], [-6.674, -3.725, 17.959], [-4.651, -1.978, 18.015], [-8.669, -5.491, 18.021], [-4.151, -4.605, 18.012], [-9.694, -0.252, 18.009], [-9.16, -2.864, 17.962], [-9.191, 1.202, 20.393], [-8.688, -1.415, 20.393], [-6.672, 0.33, 20.393], [-8.184, -4.033, 20.393], [-6.169, -2.288, 20.393], [-4.154, -0.543, 20.393], [-5.665, -4.906, 20.393], [-3.65, -3.16, 20.393], [-3.146, -5.778, 20.393], [-4.658, -6.069, 22.697], [-5.665, -0.834, 22.697], [-9.695, -4.324, 22.697], [-5.161, -3.451, 22.697], [-10.702, 0.911, 22.697], [-7.176, -5.196, 22.697], [-10.199, -1.706, 22.697], [-8.184, 0.039, 22.697], [-7.68, -2.579, 22.697]]}, "work_of_adhesion_is_capped": "The calculated work to part is larger than the metal's own work of cohesion, so the work of adhesion is the latter. The work to part is the interface's, and a margin of under about 0.1 J/m² doesn't settle which would break first.", "run_times": ["search of a film's placings with PET-MAD (99 atoms): 42 s on 16 vCPUs (AMD EPYC).", "r²SCAN+rVV10 relaxation of a slab, 5 runs (36 to 99 atoms): 22 to 373 s each on 16 vCPUs (AMD EPYC, Intel Xeon)."]}